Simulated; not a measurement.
{"formula": "Na2UO2Se2", "space_group": "C2/m", "property": "refractive index and optical absorption", "method": {"name": "r²SCAN with spin–orbit coupling, by independent particles, with the shift that would give HSE06's gap without the coupling, and without excitons, local fields or phonons", "program": "dft", "known_error": "In our tests it missed 15 measured gaps of compounds of Tl, Pb or Bi by 0.4 eV on average, mostly too low, and eight refractive indices were 4% too high."}, "notes": ["Each transition is smeared by 0.1 eV, which limits how well an onset is placed.", "The remaining notes are on the crystal's structure and ground state.", "The gap in r²SCAN is typically 20 to 30% too narrow, by our tests.", "With spin–orbit coupling a gap in r²SCAN is usually too narrow, so it needn't be nearer the real one than the gap without."], "caution": "Some of these results are doubtful; see the notes after them.", "structure": {"cell": {"a": 11.919, "b": 4.132, "c": 7.035, "beta": 122.43}, "sites": [["Na", "4i", 0.1955, 0, 0.7366], ["U", "2a", 0, 0, 0], ["O", "4i", 0.1715, 0, 0.0645], ["Se", "4i", 0.4368, 0, 0.6856]], "relaxed_in": "r²SCAN", "starting_structure": "a calculated one from the Alexandria database"}, "values": {"refractive_index_at_long_wavelengths": 2.37, "electronic_permittivity": 5.59, "refractive_index_at_589_nm": 2.83, "refractive_index_at_589_nm_by_polarisation": {"at 18° from a": 2.19, "along b": 3.06, "at 15° from c": 3.15}, "birefringence_at_long_wavelengths": 0.577, "birefringence_at_589_nm": 0.96, "abbe_number": null, "onset_of_direct_absorption_at_1_per_μm_eV": 1.77, "onset_above_band_gap_eV": 0.13, "onset_of_direct_absorption_at_10_per_μm_eV": 2.02, "direct_absorption_at_589_nm_per_μm": 12, "efficiency_of_an_ideal_solar_cell_0.5_μm_thick_by_direct_absorption_percent": 24.9}, "ground_state": {"method": "r²SCAN", "program": "dft", "energy_above_hull_meV_per_atom": 32, "magnetic_order": "none"}, "notes_on_the_results": {"notes": ["Every transition is moved up by 0.90 eV, which without the coupling would make the least direct gap 2.04 eV, as in HSE06. The coupling narrows r²SCAN's least direct gap by 0.27 eV, to 0.87 eV, which the shift makes 1.77 eV. It narrows r²SCAN's band gap by 0.29 eV, and the same change turns the 1.93 eV in HSE06 into 1.64 eV.", "Some polarisation reaches 1 per μm at 1.77 eV, and at 1.94 eV all of them do, a spread of 0.17 eV. The first polarisation lies along b and the last at 22° from a, 90° apart.", "Up to 9 eV, the mean ε₂, smoothed by 0.1 eV, has 5 peaks, of which the lowest in energy and the most prominent are 4.6 at 2.4 eV, 3.8 at 3.1 eV, 2.8 at 4.8 eV and 6.8 at 8.6 eV.", "Light of 589 nm lies above the direct gap, so the index there is the real part of a complex one, which we haven't tested and which can change fast with the wavelength. The mean index doesn't rise from 656 nm to 486, where it is 2.93 and 2.19, so it has no Abbe number.", "Sunlight (AM1.5G) offers 24.5 mA/cm² above the band gap of 1.64 eV, of which a film 500 nm thick on a mirror, with no reflection at its front, absorbs 20.3 by direct transitions. With only the radiative loss of a perfect absorber with that gap, a film's efficiency would be 24.9%. That is as uncertain as the absorption near the edge.", "Without the coupling, by the same functional and shift, absorption would reach 1 per μm at 2.04 eV, which is 0.11 eV above its band gap of 1.93 eV; at 589 nm the absorption would be 5.9 per μm and the index 3.24; a film's efficiency would be 20.4%.", "With an empty 5f shell, the real absorption can begin far under HSE06's gap. UO₃'s begins about 1 eV under it (Wei et al., Chem. Sci. 16, 6744, 2025), and uranyl salts absorb from 2.5 eV (Skrodzki et al., Sci. Rep. 8, 11629, 2018), though our HSE06 gives UO₂F₂ a gap of 5.0 eV. The shift exceeds the unshifted direct gap with the coupling, so the strength of the absorption near the edge is uncertain. r²SCAN misplaces the f levels of uranium, so the transitions from or to them are unreliable."]}, "run_times": {"this_property": ["r²SCAN single point (7 atoms, 72 k-points): 7 s on 4 vCPUs (Intel Xeon).", "HSE06 single point with band energies (7 atoms, 108 k-points, bands at 8 k-points): 2.7 min on 16 vCPUs (Intel Xeon).", "r²SCAN+SOC single point with band energies (7 atoms, 72 k-points, with a search for the band edges over many further k-points): 15 s on 16 vCPUs (Intel Xeon).", "r²SCAN+SOC single point with independent-particle optics (7 atoms, 135 k-points, 3,645-point k-mesh for the optics, 82 empty bands): 34 min on 16 vCPUs (Intel Xeon).", "r²SCAN single point with independent-particle optics (7 atoms, 135 k-points, 3,645-point k-mesh for the optics, 79 bands): 42 s on 16 vCPUs (Intel Xeon).", "r²SCAN single point with independent-particle optics (7 atoms, 120 k-points, 60-point k-mesh for the optics, 79 bands, k·p interpolation between the k-points): 44 s on 4 vCPUs (Intel Xeon).", "Together these used 10 vCPU-hours."]}}